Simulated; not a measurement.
{"material": "amorphous SiO₂/largely crystalline HfO₂ with an oxide layer of 75% Na and 25% Ta", "family": "dipole layers between amorphous silica and largely crystalline hafnia", "design": {"dopant": "Na", "codopant": "Ta", "share": 25}, "added_cations_1e14_per_cm2": {"Na": 5.44, "Ta": 1.81}, "method": "Learned potentials made this structure. NEP89 quenched the two films, and PET-MAD relaxed them, and then, with every mass set to 25 u, melted the middle of the stack at 5000 K, held it at 3200 K for 4.5 ps, cooled it to 1400 K in 9 ps and then to 100 K, and relaxed it. r²SCAN at 500 eV (PAW, Γ point, dipole correction) then relaxed it for up to 12 steps, towards 0.12 eV/Å. Atoms tagged 0 stayed where the potentials put them, and those tagged 2 moved as one body. The undoped stacks' and crystalline oxides' values were calculated beforehand in the DFT code, with the same PAW files. A threshold shift is the vacuum step of a blank, which is the same stack with a layer of HfO₂, less this stack's.", "check_against_measurements": "This method missed its check: for six elements, differences between mean shifts were 0.32 V off, where 0.25 was allowed and predicting no change gives 0.44. That supports a large change's direction, and not its size. The other quantities are unchecked. No measured shift was compared for Na.", "limits": "There is no silicon channel, gate metal or fixed charge, and the layer was put at the interface by hand. The potentials have no explicit long-range electrostatics. PET-MAD's energies favour large dipoles more than r²SCAN's do, so it probably exaggerates differences between layers. The slab's free faces can set its gap. The melt's height is fixed by an assumed volume for each oxide, which the added thickness mostly repeats.", "note": "This is one small glass. Its step scatters from glass to glass by 0.6 to 1.2 V, depending on the layer, so only the mean of many is a prediction. A state's shares are as the DFT code divides it among the atoms, and another division would give other shares.", "zero_of_the_shifts": "The blank only adds HfO₂ to HfO₂, which should shift nothing, yet its vacuum step lies 0.26 ± 0.05 V from that of the stack with no layer, for an unknown cause. So the zero of these shifts is unsure by about that much, and those from the blank were mostly more negative than the measured ones.", "threshold_shift_of_all_cells_V": {"mean": -1.334, "standard_error": 0.088, "cells": 127, "mean_from_the_stack_with_no_layer": -1.066}, "r2SCAN": {"vacuum_step_hafnia_less_silica_eV": -0.446, "slab_gap_eV": 3.859, "highest_filled_state_shares": {"O": 0.95, "Si": 0.0, "Hf": 0.05, "Na": 0.0, "Ta": 0.0}, "lowest_empty_state_shares": {"O": 0.37, "Si": 0.04, "Hf": 0.06, "Na": 0.01, "Ta": 0.52}, "threshold_shift_V": -0.784, "largest_force_left_eV_per_angstrom": 0.106, "dopants": {"Na": {"effective_coordination_number": 4.74, "oxygen_bond_angstrom": 2.461, "share_of_its_oxygens_on_Si": 0.26, "share_of_its_oxygens_on_Hf": 0.89}, "Ta": {"effective_coordination_number": 4.35, "oxygen_bond_angstrom": 1.89, "share_of_its_oxygens_on_Si": 0.44, "share_of_its_oxygens_on_Hf": 0.56}}, "Si_O_Si_bridges": 44, "oxygens_on_one_Si": 8, "O_O_bonds": 0}, "structure_from_the_learned_potentials": {"cell_angstrom": [10.5, 10.5, 28.0], "elements": "O Si O O Si Si O O O O O Si O Si O Si O O Si O O O O Si Si O Si O Si O Si O O O Si Si O O Si O O O Si O Si O Si Si Si O O O Si Si O O O Si O O O O O O O Si O O O O O O O O O Hf Hf O O O O O O O O Hf O O O O O O O Hf O O O O O O Hf Hf O O O O Hf O Hf Hf O O O Hf Hf O O O O Hf O O O Hf O Hf O O O Hf Hf Hf O Hf O Hf O Hf Hf Hf Hf O O Hf O Na Na Na O O Na Ta Na Ta O O O O Na O", "tags": "1000001100100110001011011011110010101011100100010011000011100010000010102122111222221221122212122111122111111221111212211121222222222211112211111111111111111111", "positions_angstrom": [[8.63, 9.646, 9.55], [5.124, 1.172, 6.048], [5.323, 3.706, 8.386], [8.865, 1.651, 5.751], [7.66, 2.62, 6.27], [10.136, 1.412, 6.721], [8.204, 0.217, 12.099], [3.638, 0.39, 10.228], [8.237, 4.099, 6.017], [4.528, 6.225, 8.392], [0.187, 8.066, 12.05], [8.641, 9.618, 7.878], [7.549, 8.554, 5.026], [4.503, 1.409, 11.114], [3.521, 2.656, 11.448], [0.167, 6.698, 8.412], [8.772, 8.165, 7.176], [3.753, 8.69, 8.853], [2.847, 9.94, 9.2], [9.89, 0.076, 7.599], [9.794, 3.915, 10.433], [2.48, 9.187, 12.328], [0.75, 8.021, 7.616], [9.534, 7.17, 11.352], [1.132, 9.232, 11.444], [2.434, 0.303, 7.911], [6.427, 7.78, 11.147], [8.058, 7.818, 11.457], [2.385, 3.504, 10.671], [3.211, 4.44, 9.694], [5.025, 7.752, 8.436], [9.002, 6.321, 5.207], [5.849, 1.861, 10.193], [10.246, 2.674, 7.749], [8.337, 0.117, 13.785], [6.013, 2.256, 8.582], [8.125, 1.668, 14.27], [3.163, 4.462, 6.988], [10.281, 2.686, 9.436], [1.535, 4.495, 11.626], [5.459, 8.905, 11.744], [3.552, 1.296, 5.667], [1.809, 5.321, 6.686], [0.134, 0.01, 11.431], [9.44, 5.14, 6.236], [1.423, 5.681, 8.239], [2.34, 0.419, 6.302], [10.432, 4.395, 11.908], [8.935, 7.883, 5.567], [7.305, 10.165, 7.153], [1.586, 9.213, 9.902], [10.293, 3.547, 13.26], [4.047, 4.688, 8.38], [1.264, 8.144, 6.066], [5.156, 1.198, 7.686], [0.493, 4.634, 5.966], [6.227, 7.799, 9.53], [9.156, 0.151, 10.76], [9.221, 1.584, 10.007], [9.471, 5.82, 7.713], [0.996, 1.225, 5.896], [10.416, 8.448, 5.163], [9.592, 5.771, 12.152], [2.024, 6.709, 5.82], [6.22, 2.295, 5.558], [6.49, 9.203, 6.105], [7.465, 2.416, 7.874], [5.609, 8.139, 6.96], [10.093, 7.024, 9.85], [2.268, 9.375, 5.779], [1.351, 2.511, 9.865], [5.518, 10.246, 5.37], [4.371, 5.041, 22.924], [2.293, 4.475, 15.413], [6.855, 10.29, 21.156], [8.33, 3.29, 22.543], [9.79, 4.317, 18.045], [2.792, 6.145, 17.808], [7.899, 4.173, 18.517], [1.605, 3.287, 21.158], [4.373, 8.539, 22.921], [6.852, 3.291, 21.161], [9.578, 3.298, 20.956], [4.373, 1.54, 22.921], [6.002, 6.376, 11.883], [5.74, 5.041, 21.451], [4.33, 10.292, 20.964], [5.889, 4.243, 16.358], [3.05, 1.049, 18.412], [1.605, 6.787, 21.16], [1.931, 1.535, 22.971], [9.625, 1.542, 22.91], [5.65, 8.554, 19.326], [0.492, 5.037, 21.443], [0.76, 1.609, 19.399], [7.185, 8.541, 22.972], [1.93, 5.034, 22.973], [5.69, 1.542, 19.277], [0.521, 0.024, 17.083], [9.325, 3.854, 15.992], [1.455, 10.32, 18.777], [0.495, 8.536, 21.44], [4.327, 6.792, 20.965], [5.466, 5.261, 19.206], [5.132, 6.953, 16.955], [0.879, 3.165, 17.302], [1.09, 10.089, 15.233], [3.831, 3.526, 17.746], [4.382, 7.018, 18.833], [0.495, 1.536, 21.44], [7.186, 1.539, 22.971], [3.04, 8.836, 18.635], [3.09, 10.105, 14.666], [6.249, 8.566, 15.939], [6.055, 3.346, 18.289], [1.931, 8.538, 22.971], [1.046, 8.143, 16.071], [6.854, 6.79, 21.161], [1.608, 10.287, 21.155], [0.723, 3.363, 15.133], [9.929, 6.192, 17.462], [7.057, 2.081, 16.965], [9.624, 5.042, 22.917], [1.088, 7.241, 17.779], [9.625, 8.538, 22.912], [8.331, 6.788, 22.544], [4.325, 3.295, 20.966], [9.578, 6.791, 20.956], [7.183, 5.04, 22.974], [3.076, 3.286, 22.55], [8.332, 10.288, 22.541], [5.742, 1.539, 21.449], [9.581, 10.29, 20.956], [3.078, 10.286, 22.547], [0.443, 8.545, 19.211], [7.526, 3.199, 15.431], [5.219, 10.061, 16.863], [2.13, 3.094, 18.837], [3.077, 6.786, 22.55], [5.743, 8.54, 21.449], [4.688, 10.329, 18.715], [9.799, 10.047, 14.295], [0.852, 4.745, 19.308], [3.964, 5.115, 16.334], [6.903, 4.183, 13.684], [8.467, 8.892, 19.318], [3.692, 1.376, 16.022], [7.363, 6.379, 17.978], [4.932, 8.201, 14.218], [7.792, 8.56, 17.122], [7.631, 2.636, 12.036], [4.169, 9.518, 13.182], [9.258, 7.598, 15.5], [6.103, 5.878, 13.724], [4.459, 5.517, 14.411], [1.375, 1.576, 14.984], [4.853, 0.786, 12.57], [7.207, 9.741, 14.51], [8.491, 0.269, 16.822], [7.176, 6.829, 14.881]]}, "structure_after_r2SCAN": {"cell_angstrom": [10.5, 10.5, 28.0], "elements": "O Si O O Si Si O O O O O Si O Si O Si O O Si O O O O Si Si O Si O Si O Si O O O Si Si O O Si O O O Si O Si O Si Si Si O O O Si Si O O O Si O O O O O O O Si O O O O O O O O O Hf Hf O O O O O O O O Hf O O O O O O O Hf O O O O O O Hf Hf O O O O Hf O Hf Hf O O O Hf Hf O O O O Hf O O O Hf O Hf O O O Hf Hf Hf O Hf O Hf O Hf Hf Hf Hf O O Hf O Na Na Na O O Na Ta Na Ta O O O O Na O", "tags": "1000001100100110001011011011110010101011100100010011000011100010000010102122111222221221122212122111122111111221111212211121222222222211112211111111111111111111", "positions_angstrom": [[8.638, 9.643, 9.523], [5.124, 1.172, 6.048], [5.323, 3.706, 8.386], [8.865, 1.651, 5.751], [7.66, 2.62, 6.27], [10.136, 1.412, 6.721], [8.118, 0.196, 11.936], [3.6, 0.41, 10.222], [8.237, 4.099, 6.017], [4.528, 6.225, 8.392], [0.158, 8.083, 12.01], [8.641, 9.618, 7.878], [7.549, 8.554, 5.026], [4.482, 1.416, 11.115], [3.502, 2.668, 11.456], [0.167, 6.698, 8.412], [8.772, 8.165, 7.176], [3.753, 8.69, 8.853], [2.841, 9.938, 9.196], [9.89, 0.076, 7.599], [9.784, 4.01, 10.26], [2.452, 9.17, 12.225], [0.75, 8.021, 7.616], [9.502, 7.186, 11.324], [1.097, 9.235, 11.374], [2.434, 0.303, 7.911], [6.421, 7.806, 11.062], [8.036, 7.838, 11.434], [2.371, 3.513, 10.674], [3.202, 4.433, 9.686], [5.025, 7.752, 8.436], [9.002, 6.321, 5.207], [5.827, 1.859, 10.184], [10.246, 2.674, 7.749], [8.183, 0.037, 13.6], [6.013, 2.256, 8.582], [7.998, 1.575, 14.099], [3.163, 4.462, 6.988], [10.287, 2.707, 9.405], [1.486, 4.515, 11.587], [5.451, 8.946, 11.612], [3.552, 1.296, 5.667], [1.809, 5.321, 6.686], [0.122, 0.03, 11.39], [9.44, 5.14, 6.236], [1.423, 5.681, 8.239], [2.34, 0.419, 6.302], [10.365, 4.404, 11.771], [8.935, 7.883, 5.567], [7.305, 10.165, 7.153], [1.539, 9.221, 9.833], [10.108, 3.413, 12.988], [4.047, 4.688, 8.38], [1.264, 8.144, 6.066], [5.156, 1.198, 7.686], [0.493, 4.634, 5.966], [6.283, 7.838, 9.443], [9.157, 0.17, 10.698], [9.22, 1.62, 9.982], [9.471, 5.82, 7.713], [0.996, 1.225, 5.896], [10.416, 8.448, 5.163], [9.566, 5.78, 12.102], [2.024, 6.709, 5.82], [6.22, 2.295, 5.558], [6.49, 9.203, 6.105], [7.465, 2.416, 7.874], [5.609, 8.139, 6.96], [10.069, 7.048, 9.827], [2.268, 9.375, 5.779], [1.34, 2.515, 9.868], [5.518, 10.246, 5.37], [4.179, 5.0, 22.526], [2.124, 4.397, 15.059], [6.664, 10.249, 20.758], [8.139, 3.25, 22.145], [9.639, 4.262, 17.683], [2.651, 6.086, 17.447], [7.739, 4.127, 18.1], [1.414, 3.246, 20.759], [4.182, 8.498, 22.522], [6.661, 3.251, 20.763], [9.386, 3.258, 20.558], [4.182, 1.499, 22.523], [5.96, 6.36, 11.659], [5.549, 5.0, 21.053], [4.139, 10.252, 20.566], [5.725, 4.185, 16.016], [2.882, 0.999, 18.023], [1.414, 6.746, 20.762], [1.739, 1.494, 22.573], [9.434, 1.502, 22.511], [5.493, 8.507, 18.937], [0.3, 4.997, 21.044], [0.596, 1.558, 19.014], [6.993, 8.501, 22.574], [1.738, 4.994, 22.574], [5.494, 1.487, 18.91], [0.362, -0.008, 16.733], [9.197, 3.782, 15.666], [1.306, 10.264, 18.422], [0.304, 8.496, 21.042], [4.135, 6.752, 20.567], [5.306, 5.211, 18.836], [5.001, 6.874, 16.606], [0.74, 3.092, 16.953], [0.976, 10.002, 14.95], [3.676, 3.452, 17.379], [4.22, 6.976, 18.461], [0.304, 1.496, 21.042], [6.994, 1.499, 22.573], [2.883, 8.779, 18.271], [3.051, 10.021, 14.548], [6.136, 8.462, 15.681], [5.87, 3.291, 17.957], [1.739, 8.498, 22.573], [0.943, 8.068, 15.772], [6.663, 6.749, 20.763], [1.416, 10.247, 20.756], [0.596, 3.242, 14.844], [9.778, 6.128, 17.082], [6.867, 2.008, 16.664], [9.432, 5.002, 22.519], [0.932, 7.154, 17.466], [9.434, 8.498, 22.514], [8.14, 6.748, 22.146], [4.134, 3.255, 20.568], [9.387, 6.75, 20.557], [6.992, 4.999, 22.576], [2.884, 3.245, 22.152], [8.14, 10.248, 22.143], [5.551, 1.499, 21.051], [9.39, 10.25, 20.557], [2.886, 10.246, 22.149], [0.269, 8.5, 18.832], [7.379, 3.153, 15.174], [5.134, 10.008, 16.519], [1.984, 3.021, 18.491], [2.886, 6.746, 22.152], [5.552, 8.5, 21.051], [4.521, 10.275, 18.334], [9.615, 9.929, 14.116], [0.714, 4.72, 18.916], [3.801, 5.05, 15.987], [6.774, 4.088, 13.39], [8.31, 8.728, 18.973], [3.64, 1.418, 15.652], [7.208, 6.282, 17.591], [4.812, 8.022, 13.975], [7.699, 8.472, 16.802], [7.666, 2.599, 11.901], [4.141, 9.476, 13.087], [9.153, 7.515, 15.172], [5.976, 5.784, 13.477], [4.297, 5.404, 14.065], [1.27, 1.47, 14.603], [4.836, 0.788, 12.556], [6.992, 9.648, 14.2], [8.343, 0.215, 16.564], [7.071, 6.696, 14.643]]}, "run_times": ["melt and quench of 2 cells with the learned potential PET-MAD, 64 runs (160 atoms): 1,994 to 6,026 s each on 4 vCPUs (AMD EPYC, Intel Xeon).", "r²SCAN relaxation, 127 runs (160 atoms): 106 to 1,113 s each on 16 vCPUs (AMD EPYC, Intel Xeon).", "HSE06 single point, 4 runs (160 atoms): 590 to 739 s each on 16 vCPUs (AMD EPYC, Intel Xeon)."]}